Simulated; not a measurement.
{"property": "core-level binding energies and their shifts (XPS)", "surface": "bare CoSi₂(111), ending in a Si–Co–Si trilayer", "species": "AlH3(NMe3) (trihydrido(trimethylamine)aluminium), adsorbed whole. Its Al is bonded to 1 Co and 3 Si of the surface; 3 of its H are each bonded to 1 Si of the surface.", "structure_from": "r²SCAN+rVV10 in our DFT code relaxed it, after a search with a learned potential. It's the lowest structure found in which the adsorbate stays whole, but the search also met a lower product of a reaction. In that functional it lies at -2.01 eV from the clean slab and the free adsorbate.", "series": ["Core levels after adsorption of compounds of Al on bare CoSi₂(111), ending in a Si–Co–Si trilayer, changing the ligands", "Core levels after adsorption of AlH3(NMe3) on bare silicides and aluminides, changing the compound"], "slab": "The slab was cut from the bulk crystal, with 3 Si–Co–Si trilayers. The lowest is held at the bulk's places. Here its cell has 54 Si, 27 Co, Al, 12 H, 3 C and N in all, on 1.10 nm², which makes 0.91 of the added species per nm².", "definition": "A binding energy is the energy that takes one electron out of that atom's core shell, with the other electrons relaxed and the nuclei held, as in the main line of an X-ray photoelectron spectrum (XPS). It counts from the Fermi level. For a shift from a gas, the clean face's work function is added. A shift is this line less the other, so that a positive one is a higher binding energy. Its initial-state part is the change in the depth of the shell's Kohn–Sham level without a hole, and its final-state part is the rest, which is negative where the hole is better screened. Satellites, multiplets and vibrations are left out.", "method": "Plane-wave PAW DFT in VASP 6.6.1, in r²SCAN, RPBE and PBEsol, all on that one structure, with a cutoff of 450 eV, real-space projectors, Gaussian smearing of 0.15 eV, a shifted 3×3 mesh, and the Coulomb kernel cut off across the vacuum. The PAW files are Si_GW, Co, Al_GW, H, C and N_GW. Each energy is the difference of two self-consistent total energies, with and without the hole (ΔSCF). The hole is spherical and has no spin, and the rest of the core is frozen. The runs have no spin. The electron goes to the Fermi level. Our own classical correction, for a charge and its mirror image with the calculated dipole, takes out the repulsion of the hole's periodic images. Charges are Bader's, from critic2, and count the hole's own. They're only a rough guide to a shift, since a hole makes its atom's basin swell, and the border between two atoms of one element moves easily. So a species' gain of Bader electrons overstates what the hole draws from the slab, most of all where its atom is bonded to the surface. A bond here is a distance within about 0.4 Å of the sum of two covalent radii. For H that is 0.3 Å, but one of the species' that bridges to the surface stays bonded until it's about a fifth further off than in the free molecule.", "scale": "The calculation gives only differences, so each functional is made to match one measured line of each element, which no shift depends on: Al 2p3/2 at 72.7 eV from the Fermi level in aluminium (as given by Preobrajenski et al., 2021); N 1s at 405.52 eV in NH3 gas (as given by Jana and Herbert, 2023); C 1s at 290.84 eV in CH4 gas (as given by Wang and Chong, 2025); Si 2p3/2 at 107.1 eV in SiH4 gas (our estimate from the 107.3 eV that Ozaki et al., 2016 give for Si 2p, which we take for the doublet's centre); Co 2p3/2 at 778.06 eV from the Fermi level in CoTe₂ (as given by Shelke et al., 2025).", "known_errors": "Our lab check was on faces of metals, clean and with atoms or small molecules. r²SCAN missed 19 measured shifts of the substrate's own top atoms by 0.07 eV on average, or 20% of their mean size (RPBE by 0.06 eV and PBEsol by 0.06 eV), and by 0.1 at most, and had the right sign in 15 of the 15 of 0.2 eV or more. It missed 34 binding energies by 0.20 eV on average, or 0.05% (RPBE by 0.26 eV and PBEsol by 0.27 eV), and by 0.7 at most. In a change of those from one species or surface to another it missed by 0.29 eV, or 23% of the changes' mean size. That met our own marks. It had no case like this one, with such a species on this sort of substrate, so these values' errors may be larger. The scale of Al and Co is set in a metallic crystal, and carries over to other materials less well. On such scales r²SCAN's binding energies of gases were off from measurements by -0.1 to +0.1 eV for Sn, -1.2 to -0.3 eV for Ti, -1.1 to -0.3 eV for Cr, +0.3 to +0.4 eV for Fe and +0.2 to +0.9 eV for Co (at most 0.3%), and no other element was tested. A distance between such a line and another element's has that error too, and shifts between like compounds should be surer. On the molecules by which we chose the PAW files, r²SCAN's shifts differed on average from those of all-electron PySCF, whose whole core relaxes, by 0.15 eV for Al (6%; 6 molecules; 0.09 eV in the final-state part alone), 0.04 eV for N (1%; 8 molecules; 0.02 eV in the final-state part alone), 0.05 eV for C (1%; 10 molecules; 0.03 eV in the final-state part alone), 0.18 eV for Si (7%; 6 molecules; 0.11 eV in the final-state part alone) and 0.04 eV for Co (5%; 2 molecules; 0.17 eV in the final-state part alone). In tests on Al, Cu or Ru, a line moved by 0.02 eV on average and 0.07 at most with the holes twice as far apart, at the same coverage (6 holes, in PBEsol); by 0.01 eV on average and 0.02 at most with a finer k-mesh (6 holes, in PBEsol); by 0.04 eV on average and 0.14 at most with a cutoff of 600 eV and exact projectors (6 holes, in r²SCAN). At the top of a tall species the holes' distance moved one by 0.11 eV. No thicker slab of a metal was tested. No shift of a surface species from a free molecule was checked against measurements, and such a one also has the error of the face's vacuum level. The lines are for this coverage, and include the field of the species in the other cells. In three PBEsol tests outside metals, a quarter of the coverage moved a line by 0.14 to 0.37 eV, or 14 to 27% of the species' change to the vacuum level. A line also depends on its structure: bonds 0.02 Å shorter moved one molecule's Hf 4f by 0.22 eV.", "substrate": {"about": "Its own lines are of a hole in a supercell of 81 atoms of the bulk crystal, at the slab's calculated lattice. The scales' crystals have lattices of their own, so even a pure metal's line can differ a little from the one that sets its scale.", "binding_energy_eV": {"Co 2p3/2": {"r²SCAN": 778.54, "RPBE": 778.61, "PBEsol": 778.59}, "Si 2p3/2": {"r²SCAN": 99.39, "RPBE": 99.5, "PBEsol": 99.58}}, "clean_face's_work_function_eV": {"r²SCAN": 5.29, "RPBE": 5.06, "PBEsol": 5.2}, "work_function_with_the_species_in_r²SCAN_eV": 2.76}, "lines": [{"line": "Al 2p3/2", "atom": "Al1", "which_is": "Al in AlH3(NMe3), bonded to 3 H and N, and to Co and 3 Si of the surface", "atoms_like_it_with_itself": 1, "bond_lengths_ang": {"H": [1.85, 1.87, 1.87], "N": [2.01], "surface Co": [2.25], "surface Si": [2.61, 2.61, 2.61]}, "height_over_the_clean_face's_outermost_heavy_atom_ang": 1.4, "binding_energy_eV": {"r²SCAN": 73.9, "RPBE": 73.85, "PBEsol": 73.75}, "shifts": [{"from": "free AlH3(NMe3)'s Al bonded to 3 H and N", "eV": {"r²SCAN": 0.71, "RPBE": 0.46, "PBEsol": 0.52}, "initial-state_part_in_r²SCAN_eV": 3.99, "final-state_part_in_r²SCAN_eV": -3.28}], "in_r²SCAN": {"bader_charge_without_and_with_the_hole_e": [2.19, 1.33], "species'_gain_of_bader_electrons_with_the_hole": 1.39, "correction_for_the_hole's_images_already_included_eV": 0.0}}, {"line": "N 1s", "atom": "N2", "which_is": "N in AlH3(NMe3), bonded to 3 C and Al", "atoms_like_it_with_itself": 1, "bond_lengths_ang": {"C": [1.49, 1.49, 1.49], "Al": [2.01]}, "height_over_the_clean_face's_outermost_heavy_atom_ang": 3.4, "doubt": "With a hole in every cell the work function is under 2 eV, so the species probably draws too many electrons. In one such test, putting the holes twice as far apart cut those by 30%, and the line by 0.11 eV.", "binding_energy_eV": {"r²SCAN": 402.1, "RPBE": 402.08, "PBEsol": 402.12}, "shifts": [{"from": "free AlH3(NMe3)'s N bonded to 3 C and Al", "eV": {"r²SCAN": 0.83, "RPBE": 0.62, "PBEsol": 0.61}, "initial-state_part_in_r²SCAN_eV": 2.69, "final-state_part_in_r²SCAN_eV": -1.86}], "in_r²SCAN": {"bader_charge_without_and_with_the_hole_e": [-1.31, -1.22], "species'_gain_of_bader_electrons_with_the_hole": 0.58, "correction_for_the_hole's_images_already_included_eV": -0.11}}, {"line": "C 1s", "atom": "C3", "which_is": "C in AlH3(NMe3), bonded to 3 H and N", "atoms_like_it_with_itself": 3, "bond_lengths_ang": {"H": [1.09, 1.09, 1.09], "N": [1.49]}, "height_over_the_clean_face's_outermost_heavy_atom_ang": 3.9, "doubt": "With a hole in every cell the work function is under 2 eV, so the species probably draws too many electrons. In one such test, putting the holes twice as far apart cut those by 30%, and the line by 0.11 eV.", "binding_energy_eV": {"r²SCAN": 287.56, "RPBE": 287.43, "PBEsol": 287.39}, "shifts": [{"from": "free AlH3(NMe3)'s C bonded to 3 H and N", "eV": {"r²SCAN": 0.71, "RPBE": 0.43, "PBEsol": 0.48}, "initial-state_part_in_r²SCAN_eV": 2.31, "final-state_part_in_r²SCAN_eV": -1.6}], "in_r²SCAN": {"bader_charge_without_and_with_the_hole_e": [0.23, -0.84], "species'_gain_of_bader_electrons_with_the_hole": 0.65, "correction_for_the_hole's_images_already_included_eV": -0.04}}, {"line": "Si 2p3/2", "atom": "Si4", "which_is": "surface Si bonded to H, 3 Co and 3 Si, and to Al of the species", "atoms_like_it_with_itself": 3, "bond_lengths_ang": {"H": [1.63], "Co": [2.25, 2.25, 2.32], "Si": [2.58, 2.58, 2.58], "species Al": [2.61]}, "height_over_the_clean_face's_outermost_heavy_atom_ang": -0.1, "binding_energy_eV": {"r²SCAN": 99.43, "RPBE": 99.5, "PBEsol": 99.58}, "shifts": [{"from": "the substrate's own line", "eV": {"r²SCAN": 0.04, "RPBE": 0.01, "PBEsol": 0.01}, "initial-state_part_in_r²SCAN_eV": 0.03, "final-state_part_in_r²SCAN_eV": 0.01}], "in_r²SCAN": {"bader_charge_without_and_with_the_hole_e": [0.79, -0.2], "correction_for_the_hole's_images_already_included_eV": 0.0}}, {"line": "Co 2p3/2", "atom": "Co5", "which_is": "surface Co bonded to 7 Si, and to Al of the species", "atoms_like_it_with_itself": 1, "bond_lengths_ang": {"Si": "2.26 to 2.32", "species Al": [2.25]}, "height_over_the_clean_face's_outermost_heavy_atom_ang": -0.9, "binding_energy_eV": {"r²SCAN": 778.69, "RPBE": 778.74, "PBEsol": 778.71}, "shifts": [{"from": "the substrate's own line", "eV": {"r²SCAN": 0.15, "RPBE": 0.13, "PBEsol": 0.12}, "initial-state_part_in_r²SCAN_eV": 0.08, "final-state_part_in_r²SCAN_eV": 0.07}], "in_r²SCAN": {"bader_charge_without_and_with_the_hole_e": [-1.72, -1.35], "correction_for_the_hole's_images_already_included_eV": 0.0}}], "agreement_of_the_functionals": {"shifts_whose_sign_they_agree_on": 4, "shifts_whose_sign_they_disagree_on": 0, "other_shifts_within_0.1_eV_of_zero_in_one_or_more": 1, "their_mean_span": "0.16 eV, or 33% of the shifts' mean size"}, "clean_face's_top_atoms'_binding_energies_in_r²SCAN_eV": ["Si bonded to 3 Co and 3 Si, 0.0 Å deep: 98.54", "Co bonded to 7 Si, 0.7 Å deep: 778.24", "Si bonded to 4 Co and 3 Si, 1.4 Å deep: 99.23", "Si bonded to 4 Co, 2.9 Å deep: 99.33"], "structure": {"about": "In Å, with z along the outward normal. The atoms with lines are numbered, and the rest of the species and the slab's nearest atoms follow.", "cell_ang": [[11.259, 0.0, 0.0], [-5.629, 9.75, 0.0], [0.0, 0.0, 23.0]], "atoms": ["Al1 0.00 0.00 0.00", "N2 -0.01 -0.07 2.01", "C3 -1.22 0.62 2.52", "Si4 1.88 -1.08 -1.44", "Co5 0.00 0.00 -2.25", "H -1.62 -0.91 0.16", "H 1.62 -0.91 0.16", "H 0.00 1.84 0.18", "C 1.20 0.62 2.53", "C -0.01 -1.48 2.45", "H 2.09 0.12 2.15", "H 1.21 1.65 2.19", "H 1.20 0.59 3.62", "H 0.88 -1.98 2.07", "H -0.01 -1.52 3.54", "H -0.89 -1.98 2.06", "H -1.23 0.59 3.61", "H -1.22 1.65 2.18", "H -2.11 0.12 2.13", "Si -1.88 -1.08 -1.44", "Si 0.00 2.18 -1.43", "Co 1.88 -3.25 -2.06", "Co 3.76 0.01 -2.07", "Si 0.00 0.01 -4.51", "Si 1.91 1.10 -2.82", "Si 0.00 -2.20 -2.82", "Si -1.90 1.10 -2.82", "Si 3.78 -2.18 -2.81", "Co -3.75 0.00 -2.07", "Co -1.88 -3.25 -2.06", "Co 1.88 3.25 -2.06", "Co -1.87 3.25 -2.06"]}, "run_times": ["the ground state of a slab in VASP, in PBEsol and then RPBE and then r²SCAN (98 atoms): 2,183 s on 16 vCPUs (AMD EPYC).", "a core hole of a slab in VASP, in PBEsol and then RPBE and then r²SCAN, 5 runs (98 atoms): 1,143 to 2,887 s each on 16 vCPUs (AMD EPYC, Intel Xeon)."]}